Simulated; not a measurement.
{"formula": "Sc2Sb", "space_group": "I4/mmm", "property": "optical response and colour of a metal", "method": {"name": "r²SCAN", "program": "dft", "known_error": "In our tests on 21 metals, its reflectance near 633 nm missed the measured one by 4 percentage points in the median, but by 19 to 28 in copper, TiN and AuAl₂, and in an earlier test by 38 in VN."}, "notes": ["The spectrum is that of independent particles, without local fields or spin–orbit coupling. The free electrons' damping isn't calculated, but taken as 0.1 eV. The transitions between bands are smeared by 0.1 eV, and their lifetimes, which would smooth peaks and dips, are left out.", "A reflectance is a flat surface's at normal incidence, and the colour is that of its mirror reflection in daylight. They and ε are means over polarisations. The film is free-standing and has that mean ε, and the sunlight is AM1.5G. The sphere is far smaller than the wavelength, and a value for a range is a mean over photon energy. The dip is the lowest clear local minimum from 390 to 750 nm, and its place is only rough.", "These are the figures of the magnetic order that is given, and can change much with that order. The plasma energy and colour can be far off if the moments are false.", "The lowest plasmon is taken as the first energy at which ε₁ rises through zero with an ε₂ under 2, or under 5 if that zero is sharp. The strongest peak of energy loss can lie far higher. Over 8 eV ε₁ often grazes zero, so the plasmon can be many eV wide, and another zero could have counted. Its energy hasn't been tested against measurement.", "The remaining notes are on the crystal's structure and ground state.", "r²SCAN can give a metal moments that are too large, or that the real one lacks, and can choose the wrong order."], "caution": "The crystal's structure or ground state is in some doubt; see the notes after the results.", "structure": {"cell": {"a": 4.232, "c": 15.702}, "sites": [["Sc", "4c", 0, 0.5, 0], ["Sc", "4e", 0, 0, 0.1744], ["Sb", "4e", 0, 0, 0.3615]], "relaxed_in": "r²SCAN", "starting_structure": "a calculated one from the Alexandria database"}, "values": {"unscreened_plasma_energy_of_free_electrons_eV": 2.89, "least_unscreened_plasma_energy_over_polarisations_eV": 2.41, "polarisation_of_plasmon_and_onset": "across c", "lowest_plasmon_eV": 15.2, "interband_onset_eV": null, "reflectance_percent": {"450 nm": 41, "550 nm": 34, "633 nm": 33, "650 nm": 33}, "permittivity_at_633_nm": {"ε1": 5.5, "ε2": 8.2}, "dip_in_reflectance": {"wavelength_nm": 620, "reflectance_percent": 32}, "interband_ε2": {"0.5 eV": 27, "0.75 eV": 22, "1 eV": 16, "1.25 eV": 15, "1.5 eV": 11, "2 eV": 8.0, "3 eV": 15, "5 eV": 8.3}, "colour_CIELAB": {"L*": 65, "a*": 2, "b*": -8, "C*": 8}, "sunlight_absorbed_by_an_opaque_piece_percent": 57, "daylight_through_a_10_nm_film_percent": 43, "width_of_hyperbolic_range_eV": 0.0, "absorption_of_a_small_sphere_in_water_um2_per_um3": {"400 to 700 nm": 12, "700 to 1350 nm": 9.1}, "mean_interband_ε2_from_800_to_2500_nm": 18}, "ground_state": {"method": "r²SCAN", "program": "dft", "energy_above_hull_meV_per_atom": 33, "magnetic_order": "ferromagnetic"}, "notes_on_the_results": {"notes": ["The free electrons' plasma energy is 2.89 eV (3.1 across c and 2.4 along c). The plasmon is given for light polarised across c, where the crystal conducts best. That polarisation's ε₁ first rises through zero at 1.27 eV, but with an ε₂ of 11 that is too damped to count as a plasmon. The lowest zero that is sharp, or has little loss, is the plasmon at 15.20 eV.", "Up to 8 eV, the mean ε₂ of the transitions between bands has a local peak of 15 at 3.0 eV. For light polarised across c, the ε₂ of the transitions between bands is already over 1 at 0.3 eV, the lowest energy that is looked at, so no onset is given. A clear window, in which it stays under 1 just above the plasmon, is looked for only where the plasmon lies under 5 eV.", "Between 0.5 and 5 eV, a small sphere of it in water absorbs with its most prominent peak at 1.84 eV, where its cross-section for each volume is 12 μm² per μm³ and ε is 2.5 + 9.2i for the polarisation that absorbs most. By 5 eV that cross-section has risen further, to 53. The sphere's plasmon needs ε₁ near −3.5 and a small ε₂.", "From 5.12 eV to 6.41 eV, ε₁ is negative for one polarisation and positive for another, and that is the widest of several such stretches. But to count as hyperbolic it has to be larger in size than ε₂ in both, and no such range is 0.05 eV wide. Within that stretch it comes nearest at 5.44 eV, where ε is −1.8 + 8.4i across c and 2.1 + 7.2i along c.", "The remaining notes are on the crystal's structure and ground state.", "The crystal lies 33 meV per atom above another structure of this formula, a measured one (COD 8100587) in space group P4/nmm."]}, "run_times": {"this_property": ["r²SCAN single point with independent-particle optics (6 atoms, 784 k-points, 392-point k-mesh for the optics, 100 bands, k·p interpolation between the k-points, spin-polarised): 84 s on 4 vCPUs (AMD EPYC)."]}}